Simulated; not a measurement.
{"formula": "Mg2SiO4", "space_group": "Pnma", "property": "point defect", "of": {"defect": "interstitial H"}, "method": {"name": "HSE06 supercell at one k-point, with the atoms held where r²SCAN left them after a search in PBEsol, and corrected for its size", "program": "VASP 6.6.1, with our DFT code for the band gap and the permittivities, and pydefect 0.10.1 for the correction", "known_error": "Hydrogen's levels were 0.09 eV from measured ones on average in eight semiconductors, though in wide gaps it came out deep where a shallow state is also seen."}, "notes": ["Charges from +1 to −1 were calculated, in a supercell of 112 atoms whose images lie 11.2 Å apart. There, at one mean-value k-point, away from Γ, VASP relaxed eleven defect structures with PBEsol, and then, with r²SCAN, the best at each charge that the defect held. A relaxation stops, often at its first step in the second functional, once it is predicted to gain under 4 meV more in the first or 8 meV in the second, and that gain is counted. One that runs out of steps may have up to 50 meV left. The size correction (after Kumagai and Oba) uses a static permittivity of 6.7 to 7.2 by axis.", "Only its likeliest places were calculated, so a lower one may have been missed. Only the nearest neighbours are listed, so longer bonds may be left out.", "The remaining notes are on the crystal's structure and ground state.", "The gap in r²SCAN is typically 20 to 30% too narrow, by our tests."], "caution": "Some of these results are doubtful; see the notes after them.", "structure": {"cell": {"a": 10.184, "b": 5.974, "c": 4.752}, "sites": [["Mg", "4a", 0, 0, 0], ["Mg", "4c", 0.2232, 0.25, 0.4913], ["Si", "4c", 0.4062, 0.25, 0.9259], ["O", "4c", 0.0535, 0.25, 0.7221], ["O", "4c", 0.4085, 0.25, 0.2659], ["O", "8d", 0.163, 0.5326, 0.2764]], "relaxed_in": "r²SCAN", "starting_structure": "a measured one from the Crystallography Open Database"}, "values": {"host_band_gap_eV": 6.7, "stable_charges": [1, -1], "transition_levels": [{"charges": "+1/-1", "above_valence_band_eV": 4.46, "below_conduction_band_eV": 2.23}]}, "ground_state": {"method": "r²SCAN", "program": "our DFT code", "energy_above_hull_meV_per_atom": 0, "magnetic_order": "none"}, "notes_on_the_results": {"notes": ["VASP then ran HSE06 on three of the defect's structures and on the perfect cell, with the atoms held. Those are the states that were stable in r²SCAN or might become so, and the hybrid hasn't tested any other charge. The valence-band top is the perfect cell's highest level, moved by r²SCAN's step from its k-point to the true top, and the gap of 6.7 eV is HSE06's by our DFT code.", "As the Fermi level rises through the gap, the defect's charge goes from +1 to −1. (+1/−1) lies 4.46 eV above the valence-band top and 2.23 eV below the conduction-band bottom. It takes more than one electron at once (negative U), and there the charge 0 lies 0.85 eV higher.", "Counting from the valence-band top, the study from r²SCAN's energies, in the same gap, has (+1/−1) at 4.42 eV.", "At a charge of +1, it has 1 O at 1.05 Å. At a charge of −1, it has 1 Si at 1.56 Å and 1 Mg at 2.01 Å.", "HSE06 often makes so wide a gap too narrow, by a few tenths of an eV or, in the widest, by over 2 eV, so levels may lie further from one edge or both than is given, and one just inside the true gap may be missed.", "The remaining notes are on the crystal's structure and ground state.", "Only estimates put some other structures of this formula higher, so one may still be lower. They rest partly on a stored DFT result in ABINIT's r²SCAN, shifted by a fit to the scale of our DFT code's r²SCAN, and partly on structures that a learned potential relaxed, and DFT didn't."]}, "run_times": {"this_property": ["Our DFT code, r²SCAN single point (28 atoms, 36 k-points): 11 s on 4 vCPUs (AMD EPYC).", "Our DFT code, HSE06 single point (28 atoms, 16 k-points): 35 s on 16 vCPUs (AMD EPYC).", "Our DFT code, r²SCAN single point with band energies (28 atoms, 90 k-points, bands at 4 k-points): 19 s on 4 vCPUs (AMD EPYC).", "Our DFT code, r²SCAN DFPT Γ-point phonons, permittivity and Born charges with their ground state (28 atoms, 36 k-points, further k-points of its own for the field's response): 73 s on 16 vCPUs (Intel Xeon).", "pydefect, finite-size charge corrections, 13 runs: 2 to 3 s each on 4 vCPUs (AMD EPYC), summing to 32 s.", "Its runs, timed or not, include those on the perfect crystal, and the semilocal search for the defect's structures."]}}